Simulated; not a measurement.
{"title": "SiH₂Cl* → SiHCl* + H*, at the two atoms of one dimer (Ge–SiH₂Cl and Ge–Cl) on Ge(001)-2×1, strained by −1.5% in its plane", "sort": "decomposition of an adsorbed fragment", "process": "epitaxy on Ge from the vapour, or its doping, pretreatment or contamination", "equation": "SiH₂Cl* → SiHCl* + H*", "surface": "Ge(001)-2×1, strained by −1.5% in its plane: rows of dimers, eight to a cell. It is clean but for the reacting site. The site is the two atoms of one dimer (Ge and Ge), of which the first bears SiH₂Cl and the second Cl. In the equation, * marks a group on the surface.", "series": [{"series": "decomposition of an adsorbed fragment, as the strain changes (reaction: SiH₂Cl* → SiHCl* + H*; crystal: Ge; face: (001)-2×1; cover of the other sites: none; other atom's group: Cl; at the two atoms of one dimer (Ge–SiH₂Cl and Ge–Cl))", "what_changes": "the strain", "here": "strained by −1.5% in its plane"}, {"series": "decomposition of an adsorbed fragment, as the crystal changes (reaction: SiH₂Cl* → SiHCl* + H*; face: (001)-2×1; cover of the other sites: none; site: the two atoms of one dimer; other atom's group: Cl; strain: strained by −1.5% in its plane)", "what_changes": "the crystal", "here": "Ge, at the two atoms of one dimer (Ge–SiH₂Cl and Ge–Cl)"}, {"series": "decomposition of an adsorbed fragment, as the reaction changes (crystal: Ge; face: (001)-2×1; cover of the other sites: none; other atom's group: Cl; strain: strained by −1.5% in its plane; at the two atoms of one dimer (Ge–SiH₂Cl and Ge–Cl))", "what_changes": "the reaction", "here": "SiH₂Cl* → SiHCl* + H*"}], "method": {"slab": "The slab has 7 atomic layers, and was built, before its strain, at the bulk's r²SCAN+rVV10 lattice constants. Its lowest two layers are held, as is the underside's ending of H. The top's reconstruction and cover were chosen, and weren't tested against others. For this record DFT relaxed all but the 64 held atoms of the slab's 149 (Ge₁₁₂SiH₃₄Cl₂), in a periodic cell of 15.76 by 15.76 Å at 90° (2.48 nm²) that is 25 Å high.", "dft": "Plane-wave PAW DFT in our DFT code, with a cutoff of 510 eV (around which the plane waves fade out), the single k-point (0.25, 0.25), Gaussian smearing of 0.02 eV and a dipole correction. Structures were converged on r²SCAN+rVV10's own forces, to 0.03 eV/Å unless a doubt says otherwise, by our optimiser, in which a learned potential only chooses the next point. Each energy is then a single point with a search for lower electronic states, magnetic ones included. The values in HSE06-D3(BJ), rev-vdW-DF2 and RPBE are such single points on r²SCAN+rVV10's structures, and not those methods' own minima or saddles. RPBE has no dispersion term, so can put a state that dispersion binds, as it does a large adsorbed molecule, far too high.", "search": "Paths were searched with the potential PET-MAD (PET-MAD-S 1.6, learned from r²SCAN without spin), with D3(BJ) added. From 7 choices of reacting atoms it relaxed 126 poses with the bonds half made, tried to climb from 18 of them to saddles, and drove the bonds from 10 other starts, and found 7 paths, repeats included. The choices were of these sorts: the group's H moves to a surface Ge atom that is two bonds from its site, and its Si atom bonds to a surface Ge atom that is bonded to its site; the group's H moves to a surface Ge atom that is two bonds from its site, and its Si atom bonds to a surface Ge atom that is two bonds from its site; the group's H moves to a surface Ge atom that is three or more bonds from its site, and its Si atom bonds to a surface Ge atom that is bonded to its site; the group's H moves to a surface Ge atom that is three or more bonds from its site, and its Si atom bonds to a surface Ge atom that is two bonds from its site. 2 of the lowest paths were then tried in DFT. The record gives one that runs downhill from the gas if there is one, and otherwise the lowest, preferring those without side reactions. Each saddle has a negative curvature in DFT, and was followed down on both sides. A lower path, or another reaction altogether, may exist.", "zero_point_terms": "They are harmonic, from the vibrations of 13 atoms at and around the reacting bonds, with all the others held. Each is for r²SCAN+rVV10's own states, and needn't suit a method whose value is between others.", "warnings": "The optimiser's points go through the program's interface for dynamics, which can warn of a trajectory's energy whenever the search jumps to an unrelated structure. A real change of electronic state at a given structure shows against its single point, and is then listed as a doubt."}, "known_errors": ["This sort of step missed our check against measurements. Against a barrier that we estimated from the measured lifetime of SiH₃ on Si(001) and an assumed prefactor, with zero-point terms added and the lowest of our mechanisms, r²SCAN+rVV10 was 0.34 eV too low (36% of its size). On the same structures the error was 0.34 eV (37%) in HSE06-D3(BJ), 0.53 eV (56%) in rev-vdW-DF2, 0.40 eV (43%) in RPBE.", "In 94 random steps of this kind, a second search with two to four times the tries found a path more than 0.1 eV lower, or one with no barrier, in 6, where barriers averaged 1.0 eV. Six slower ones hadn't ended, and neither search can find a mechanism that wasn't among its routes.", "On our structures, mostly of non-metals, VASP's single points repeated 133 of r²SCAN+rVV10's barriers to 0.008 eV on average (1% of their mean size), and 159 reaction energies to 0.012 eV (1%). A finer k-mesh moved such values by under 0.01 eV on average (under 1%), and by 0.17 eV at most.", "Energies are electronic ones, extrapolated to no smearing, with no zero-point, thermal or entropy terms and no spin–orbit coupling. They hold for this slab and coverage, and the slab's size wasn't varied for this case."], "doubts": ["Some of these results are doubtful; see the notes after them."], "reacting_bonds": {"site_and_mechanism": "the group's H moves to a surface Ge atom that is three or more bonds from its site, and its Si atom bonds to a surface Ge atom that is two bonds from its site", "bonds_to_form": ["H149–Ge10", "Si146–Ge7"], "bonds_to_break": ["Si146–H149"]}, "outcome": "Three saddles were found on the path.", "values": [{"quantity": "barrier, with further reactions", "definition": "The energy of saddle 1 less that of the surface before the step. It's the path's largest rise from a minimum to a later saddle. The path itself starts 0.58 eV above the latter, and no barrier between those two was calculated. It isn't that of the equation as written, since other bonds have changed too (in saddle 1, Ge9–Ge10 parted).", "eV": null}, {"quantity": "reverse barrier, with further reactions", "definition": "The energy of saddle 1 less that of the path's end. It's the largest such rise on the way back from the path's end. It isn't that of the equation as written, since other bonds have changed too (in saddle 1, Ge9–Ge10 parted).", "eV": null}, {"quantity": "reaction energy", "definition": "The energy of the path's end less that of the surface before the step. It's negative where the step releases energy. The product is the minimum in which this path ends, relaxed again from a start with unpaired spins, and may not be the lowest.", "eV": {"r²SCAN+rVV10": 0.31, "HSE06-D3(BJ)": 0.5, "rev-vdW-DF2": 0.66, "RPBE": 0.64}, "agreement": "The slab's 3 methods with dispersion agree on the sign, and span 0.35 eV, or 113% of r²SCAN+rVV10's value. RPBE, without dispersion, has the same sign as r²SCAN+rVV10.", "zero_point_term_to_add_eV": {"r²SCAN+rVV10": -0.01}}, {"quantity": "reaction energy to the lowest product found", "definition": "The same equation's energy, to the lowest product of a separate search over sites and conformers, which was built by rule and relaxed by DFT. No path to that product was calculated. This case's series take this value. Its route or site, before it relaxed: the group's Si atom bridges to a Ge atom of the next dimer along the row, and what it loses takes that dimer's other atom. In it Ge15 is bonded to Si146, Ge27, Ge16 and Ge31; Ge16 is bonded to H148, Ge28, Ge32 and Ge15; Si146 is bonded to H149, Cl147, Ge11 and Ge15; H148 is bonded to Ge16.", "eV": {"r²SCAN+rVV10": -0.26, "HSE06-D3(BJ)": -0.19, "rev-vdW-DF2": -0.06, "RPBE": -0.1}, "agreement": "The slab's 3 methods with dispersion agree on the sign, and span 0.20 eV, or 77% of r²SCAN+rVV10's value. RPBE, without dispersion, has the same sign as r²SCAN+rVV10."}], "notes": ["The search met a form of the surface 0.04 eV below the one that it began from, and energies count from the lower. A state that doesn't share that form may be too high by about as much.", "Where two minima follow each other on the path, the saddle between them wasn't located. They can differ in conformation or in bonding.", "No rate is given, since the barrier or the vibrations that were calculated don't support one."], "states": {"about": "All of these are r²SCAN+rVV10's, unless a key names another method. An atom's number is its place in the cell, and a bonded neighbour is any atom within about 1.3 times the sum of the covalent radii, which at a saddle can be a mere contact. Energies count from the surface before the step, with any arriving gas far away. An imaginary wavenumber is from DFT's curvature along a direction that the optimiser's model gave, so its size is a lower limit. Stiff vibrations are the harmonic ones above 1300 cm⁻¹, of the atoms around the reacting bonds alone. Bader's charges are left out where their basins were doubtful, and on a slab with covalent bonds between like atoms, where their signs can mislead. Löwdin's are on another scale, and are too positive by the electrons that their orbitals miss, as their mean shows. Atoms' moments are Hirshfeld's. A slab's gap and edges are those of the whole thin slab at its k-points, surface states and underside included, so they aren't the material's own. Those points omit Γ, so they can overstate even the slab's gap, and serve only to compare states. The dipole is the whole cell's, and is positive where its positive end is on top.", "in_order": [{"state": "the surface before the step", "is": "a minimum", "energy_eV": 0.0, "lengths_Å": {"H149–Ge10": 6.22, "Si146–Ge7": 4.86, "Si146–H149": 1.48}, "stiff_vibrations_per_cm": [2217, 2234], "bonded_neighbours_Å": {"Ge7": "Ge19 2.42, Ge23 2.43, Ge8 2.52", "Ge10": "Ge22 2.42, Ge26 2.42, Ge9 2.53", "Si146": "H149 1.48, H148 1.48, Cl147 2.08, Ge11 2.36", "H149": "Si146 1.48"}, "loewdin_charges_e": {"Ge7": 0.21, "Ge10": 0.21, "Si146": 0.67, "H149": -0.06, "mean of all atoms": 0.03}, "gap_eV": {"r²SCAN+rVV10": 0.83, "HSE06-D3(BJ)": 1.2}, "band_edges_from_the_vacuum_eV": {"r²SCAN+rVV10": {"highest_filled": -5.23, "lowest_empty": -4.4}, "HSE06-D3(BJ)": {"highest_filled": -5.34, "lowest_empty": -4.15}}, "dipole_e_Å": -0.25}, {"state": "the path's start", "is": "a minimum", "energy_eV": 0.58, "lengths_Å": {"H149–Ge10": 3.27, "Si146–Ge7": 6.77, "Si146–H149": 1.48}, "other_bonds_since_the_reactants": "Ge10–Si146 formed, and Ge11–Si146 parted"}, {"state": "saddle 1", "is": "a saddle", "energy_eV": 1.92, "lengths_Å": {"H149–Ge10": 2.35, "Si146–Ge7": 5.29, "Si146–H149": 1.56}, "angles_deg": {"Si146–H149–Ge10": 71, "H149–Si146–Ge7": 129}, "imaginary_wavenumber_per_cm": 276, "stiff_vibrations_per_cm": [1787, 2208], "bonded_neighbours_Å": {"Ge7": "Ge23 2.43, Ge19 2.43, Ge8 2.52", "Ge10": "Si146 2.37, Ge22 2.44, Ge26 2.45", "Si146": "H148 1.48, H149 1.56, Cl147 2.07, Ge10 2.37, Ge11 2.87", "H149": "Si146 1.56"}, "loewdin_charges_e": {"Ge7": 0.21, "Ge10": 0.17, "Si146": 0.58, "H149": -0.08, "mean of all atoms": 0.03}, "gap_eV": {"r²SCAN+rVV10": 0.56, "HSE06-D3(BJ)": 0.91}, "dipole_e_Å": -0.37, "other_bonds_since_the_reactants": "Ge10–Si146 formed, and Ge9–Ge10 parted"}, {"state": "intermediate 1", "is": "a minimum", "energy_eV": 0.36, "lengths_Å": {"H149–Ge10": 1.54, "Si146–Ge7": 4.75, "Si146–H149": 3.05}, "other_bonds_since_the_reactants": "Ge10–Si146 formed, and Ge9–Ge10 parted"}, {"state": "intermediate 2", "is": "a minimum", "energy_eV": 1.32, "lengths_Å": {"H149–Ge10": 1.55, "Si146–Ge7": 4.74, "Si146–H149": 3.05}}, {"state": "saddle 2", "is": "a saddle", "energy_eV": 1.35, "lengths_Å": {"H149–Ge10": 1.55, "Si146–Ge7": 4.39, "Si146–H149": 3.43}, "angles_deg": {"Si146–H149–Ge10": 117, "H149–Si146–Ge7": 117}, "imaginary_wavenumber_per_cm": 68, "stiff_vibrations_per_cm": [2005, 2215], "bonded_neighbours_Å": {"Ge7": "Ge19 2.43, Ge23 2.44, Ge8 2.52", "Ge10": "H149 1.55, Ge26 2.45, Ge22 2.45, Ge9 2.58", "Si146": "H148 1.48, Cl147 2.03, Ge11 2.28", "H149": "Ge10 1.55"}, "loewdin_charges_e": {"Ge7": 0.2, "Ge10": 0.05, "Si146": 0.68, "H149": -0.05, "mean of all atoms": 0.03}, "gap_eV": {"r²SCAN+rVV10": 0.48, "HSE06-D3(BJ)": 0.75}, "dipole_e_Å": -0.1}, {"state": "intermediate 3", "is": "a minimum", "energy_eV": 0.89, "lengths_Å": {"H149–Ge10": 1.55, "Si146–Ge7": 3.44, "Si146–H149": 3.86}, "other_bonds_since_the_reactants": "Ge23–Si146 formed"}, {"state": "saddle 3", "is": "a saddle", "energy_eV": 1.02, "lengths_Å": {"H149–Ge10": 1.55, "Si146–Ge7": 2.85, "Si146–H149": 4.18}, "angles_deg": {"Si146–H149–Ge10": 111, "H149–Si146–Ge7": 138}, "imaginary_wavenumber_per_cm": 75, "stiff_vibrations_per_cm": [2012, 2194], "bonded_neighbours_Å": {"Ge7": "Ge19 2.44, Ge8 2.55, Ge23 2.55, Si146 2.85", "Ge10": "H149 1.55, Ge26 2.44, Ge22 2.45, Ge9 2.59", "Si146": "H148 1.48, Cl147 2.05, Ge11 2.33, Ge23 2.58, Ge7 2.85", "H149": "Ge10 1.55"}, "loewdin_charges_e": {"Ge7": 0.16, "Ge10": 0.06, "Si146": 0.61, "H149": -0.04, "mean of all atoms": 0.03}, "gap_eV": {"r²SCAN+rVV10": 0.44, "HSE06-D3(BJ)": 0.75}, "dipole_e_Å": -0.34, "other_bonds_since_the_reactants": "Ge23–Si146 formed"}, {"state": "the path's end", "is": "a minimum", "energy_eV": 0.31, "lengths_Å": {"H149–Ge10": 1.54, "Si146–Ge7": 2.44, "Si146–H149": 4.41}, "stiff_vibrations_per_cm": [2046, 2148], "bonded_neighbours_Å": {"Ge7": "Si146 2.44, Ge23 2.45, Ge19 2.50, Ge8 2.51", "Ge10": "H149 1.54, Ge26 2.44, Ge22 2.44, Ge9 2.52", "Si146": "H148 1.49, Cl147 2.06, Ge7 2.44, Ge11 2.44", "H149": "Ge10 1.54"}, "loewdin_charges_e": {"Ge7": -0.03, "Ge10": 0.09, "Si146": 0.57, "H149": -0.01, "mean of all atoms": 0.03}, "moments_muB": {"cell": 0.0, "Ge8": 0.53, "Ge9": -0.52}, "gap_eV": {"r²SCAN+rVV10": 0.6, "HSE06-D3(BJ)": 0.92}, "dipole_e_Å": -0.4}]}, "structures": {"about": "Positions in Å of the reacting groups and the atoms that hold them, with the vacuum along +z. The slab is periodic in its plane, so two bonded atoms may be printed a cell apart. The minima and saddles are r²SCAN+rVV10's.", "the path's start": "Ge7 8.89 3.96 15.02; Ge8 11.27 3.96 15.87; Ge9 0.99 7.87 15.03; Ge10 3.46 7.88 15.38; Ge11 8.49 7.89 15.93; Ge19 7.98 1.85 14.23; Ge22 3.91 5.78 14.20; Ge23 8.00 6.08 14.25; Ge26 3.90 9.97 14.17; Si146 4.10 7.94 17.68; Cl147 5.37 6.35 18.03; H148 4.86 9.19 17.94; H149 2.96 7.83 18.61", "saddle 1": "Ge7 8.89 3.95 15.04; Ge8 11.27 3.96 15.88; Ge9 1.18 7.87 15.32; Ge10 4.49 7.89 15.17; Ge11 8.38 7.88 15.75; Ge19 7.97 1.85 14.23; Ge22 3.94 5.73 14.17; Ge23 7.99 6.02 14.15; Ge26 3.93 10.05 14.18; Si146 5.86 7.76 17.11; Cl147 6.38 5.90 17.86; H148 6.27 8.93 17.92; H149 4.35 7.71 17.51", "saddle 2": "Ge7 8.93 3.89 15.06; Ge8 11.31 3.94 15.88; Ge9 0.62 7.87 15.91; Ge10 3.17 7.87 15.47; Ge11 8.77 7.93 15.27; Ge19 7.95 1.84 14.22; Ge22 3.82 5.84 14.26; Ge23 7.95 5.89 14.07; Ge26 3.81 9.91 14.26; Si146 7.25 7.50 16.91; Cl147 7.09 5.75 17.93; H148 6.10 8.36 17.30; H149 3.84 7.87 16.86", "saddle 3": "Ge7 8.92 4.04 15.04; Ge8 11.32 3.96 15.89; Ge9 0.62 7.88 15.93; Ge10 3.17 7.90 15.48; Ge11 8.73 8.02 15.40; Ge19 7.95 1.96 14.18; Ge22 3.82 5.87 14.27; Ge23 7.99 6.11 13.88; Ge26 3.80 9.91 14.26; Si146 7.71 6.20 16.44; Cl147 8.52 5.37 18.14; H148 6.24 6.09 16.53; H149 3.91 7.89 16.84", "the path's end": "Ge7 8.66 4.19 15.47; Ge8 11.16 3.95 15.46; Ge9 0.82 7.87 15.48; Ge10 3.34 7.88 15.41; Ge11 8.63 7.67 15.46; Ge19 7.91 2.09 14.34; Ge22 3.88 5.81 14.23; Ge23 8.06 5.92 13.85; Ge26 3.83 9.96 14.22; Si146 7.79 5.92 16.94; Cl147 8.16 5.93 18.96; H148 6.30 5.92 16.76; H149 3.84 7.89 16.86"}, "notes_on_the_results": {"doubts": ["A further relaxation, which began with an unpaired electron on each lone dangling bond, lowered the path's end by 0.20 eV in r²SCAN+rVV10, and the values use that form. The way to it wasn't calculated, and any other state with two such bonds may be too high by about as much.", "As relaxed, the path's start differs from the surface as it was built and described: it has gained 1 Ge–Si bond and has lost 1 Ge–Si bond.", "The path's start lies 0.58 eV above the surface before the step. No path up to it was converged, so a higher saddle may lie there.", "Intermediate 2 lies 0.96 eV above intermediate 1. No path up to it was converged, so a higher saddle may lie there.", "By the path's start, Ge11–Si146 parted too. The equation doesn't show that, and the energies include it.", "By saddle 1, Ge9–Ge10 parted too. The equation doesn't show that, and the energies include it.", "Another proposed path, which might be lower, came to nothing in DFT. A fragment took another site first."]}, "run_times": ["relaxations with the learned potential PET-MAD and D3(BJ) (149 atoms): 33 s on 8 vCPUs (AMD EPYC).", "r²SCAN+rVV10 relaxation in our DFT code, with the learned potential PET-MAD choosing the steps, 16 runs (149 to 151 atoms): 149 to 693 s each on 16 vCPUs (AMD EPYC, Intel Xeon).", "r²SCAN+rVV10 single point in our DFT code, with a search for lower electronic states, 23 runs (149 atoms): 202 to 1,564 s each on 16 vCPUs (AMD EPYC, AMD EPYC 9755, Intel Xeon).", "search for the step's paths with the learned potential PET-MAD and D3(BJ) (149 atoms): 4,282 s on 16 vCPUs (AMD EPYC).", "r²SCAN+rVV10 search for saddles and their ends in our DFT code, with the learned potential PET-MAD choosing the steps (149 atoms): 26,776 s on 16 vCPUs (Intel Xeon).", "rev-vdW-DF2 single point in our DFT code, with a search for lower electronic states, 2 runs (149 atoms): 304 to 330 s each on 16 vCPUs (Intel Xeon).", "RPBE single point in our DFT code, with a search for lower electronic states, 2 runs (149 atoms): 230 to 330 s each on 16 vCPUs (Intel Xeon).", "HSE06-D3(BJ) single point in our DFT code, with a search for lower electronic states, 2 runs (149 atoms): 37 to 53 s each on one H100.", "rev-vdW-DF2 single points on 4 structures in our DFT code, with a search for lower electronic states (149 atoms): 939 s on 16 vCPUs (AMD EPYC).", "RPBE single points on 4 structures in our DFT code, with a search for lower electronic states (149 atoms): 2,470 s on 16 vCPUs (Intel Xeon).", "HSE06-D3(BJ) single points on 4 structures in our DFT code, with a search for lower electronic states (149 atoms): 145 s on one H100.", "r²SCAN+rVV10 force constants by finite differences in our DFT code, 5 runs (149 atoms): 3,007 to 8,754 s each on 16 vCPUs (AMD EPYC, Intel Xeon).", "search for the lowest product with the learned potential PET-MAD and D3(BJ) (149 atoms): 494 s on 16 vCPUs (AMD EPYC)."]}